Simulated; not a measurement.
{"formula": "RbCaSbBr6", "space_group": "P312", "property": "relaxed structure and formation energy", "method": {"name": "r²SCAN+rVV10", "program": "dft"}, "notes": ["A learned potential took the relaxation's first steps, and DFT finished it. No distortion of lower symmetry was looked for, except any that an order of spins or orbitals brings, so the crystal may be unstable against one.", "The values with spin–orbit coupling rest on a further run, with no atom moved. All the others leave it out.", "The hull is built from a list of measured and predicted phases of these elements, in the same method. Most of those were relaxed by a learned potential and then loosely by DFT, which in a few left the potential's cell as it was.", "The formation energy is relative to bcc Rb, fcc Ca, rhombohedral Sb and solid Br₂.", "Our list of phases has no other structure of this formula, so none was compared.", "The gap of a halide in r²SCAN+rVV10 is typically 25 to 35% too narrow, by our tests.", "With spin–orbit coupling a gap in r²SCAN+rVV10 is usually too narrow, so it needn't be nearer the real one than the gap without."], "structure": {"cell": {"a": 7.388, "c": 7.132}, "sites": [["Rb", "1a", 0, 0, 0], ["Ca", "1d", "1/3", "2/3", 0.5], ["Sb", "1f", "2/3", "1/3", 0.5], ["Br", "6l", 0.3784, 0.007, 0.731]], "relaxed_in": "r²SCAN+rVV10", "before_relaxation": {"source": "a calculated one from the Alexandria database", "space_group": "P312", "cell": {"a": 7.48, "c": 7.647}, "sites": [["Rb", "1a", 0, 0, 0], ["Ca", "1d", "1/3", "2/3", 0.5], ["Sb", "1f", "2/3", "1/3", 0.5], ["Br", "6l", 0.3757, 0.008, 0.7155]]}}, "values": {"formation_energy_eV_per_atom": -1.5, "energy_above_hull_meV_per_atom": 32, "cohesive_energy_eV_per_atom": 3.14, "band_gap_eV": 3.24, "gap_is_direct": true, "least_direct_gap_eV": 3.24, "density_g_per_cm3": 3.58, "volume_Å3_per_atom": 37.46, "magnetic_order": "none", "formation_energy_with_spin_orbit_eV_per_atom": -1.494, "band_gap_with_spin_orbit_eV": 2.96, "least_direct_gap_with_spin_orbit_eV": 2.96, "dimensions_of_bonding": 3, "is_polar": false, "nearest_neighbours_Å": {"Sb–Br": 2.82, "Ca–Br": 2.88, "Rb–Br": 3.37}, "neighbours": {"Rb": "6 Br at 3.37 Å [RbBr₆ octahedron]", "Ca": "6 Br at 2.88 Å [CaBr₆ octahedron, angles 82 to 98°]", "Sb": "6 Br at 2.82 Å [SbBr₆ octahedron, angles 84 to 98°]", "Br": "1 Sb at 2.82 Å, 1 Ca at 2.88 Å and 1 Rb at 3.37 Å"}, "lowest_mixture_of_other_formulas": [{"formula": "Rb3Sb2Br9", "space_group": "P2_1/c", "share_of_atoms": 0.389, "formation_energy_eV_per_atom": -1.288, "structure_is_from": "the Materials Project"}, {"formula": "CaBr2", "space_group": "R-3m", "share_of_atoms": 0.333, "formation_energy_eV_per_atom": -2.298, "structure_is_from": "Alexandria"}, {"formula": "RbSb2Br7", "space_group": "P-1", "share_of_atoms": 0.278, "formation_energy_eV_per_atom": -0.956, "structure_is_by_analogy": true}], "energy_above_that_mixture_meV_per_atom": 32}, "notes_on_the_results": {"notes": ["Through its 6 Br, Ca shares edges with 3 Sb. Through its 6 Br, Sb shares edges with 3 Ca. That count leaves out Rb.", "The CaBr₂ in the mixture lies 7 meV per atom below a measured form, which is in space group Pnnm (COD 4031227).", "No moments survive from a start with parallel spins.", "The band gap is direct, at a point near k = (0.33, 0.33, 0.24). Here k is in the reciprocal axes of the conventional cell."], "on_the_method": {"known_error": "On compounds with a large volume per atom in our tests, it missed measured formation enthalpies by 0.06 eV per atom and volumes by 1.7% on average. Its competing phases and elements may have used any of our builds. Put on one zero, their energies agreed within 0.13 meV per atom in nine of ten, but about one magnetic run in fifty ended in another state."}}, "run_times": {"relaxation_and_ground_state": ["The learned potential PET-MAD, first guess at the structure, which DFT may not use (9 atoms): 10 s on 4 vCPUs (Intel Xeon).", "r²SCAN+rVV10 single point, 2 runs (9 atoms, 3×3×3 k-mesh): 9 s and 14 s (spin-polarised) on 4 vCPUs (Intel Xeon).", "r²SCAN+rVV10 relaxation (9 atoms, 3×3×3 k-mesh, 8 steps): 23 s on 4 vCPUs (Intel Xeon).", "r²SCAN+rVV10 relaxation (9 atoms, 150 k-points, 2 steps): 5 s on 16 vCPUs (Intel Xeon).", "r²SCAN+rVV10 single point with band energies, 3 runs (9 atoms, 36 k-points): from 13 s (bands at 13 k-points) to 38 s (bands at 35 k-points) on 4 vCPUs (Intel Xeon), summing to 81 s.", "r²SCAN+rVV10+SOC single point with band energies, 2 runs (9 atoms, 3×3×3 k-mesh): 8 s (bands at 11 k-points) and 10 s (with a search for the band edges over many further k-points) on 16 vCPUs (AMD EPYC).", "Together these used 15 vCPU-minutes."]}}